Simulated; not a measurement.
{"formula": "CeOs4B4", "space_group": "P4_2/n", "property": "Mössbauer parameters", "of": {"nucleus": "189Os"}, "method": {"name": "r²SCAN", "program": "dft", "known_error": "These runs use the DFT code's usual PAW data, as the ground state did."}, "notes": ["The parameters are for atoms at rest. Velocities are for the γ ray of 36.2 keV. The coupling is eQVzz, for the ground level's tabulated quadrupole moment Q of +860 mb (Stone, IAEA, INDC(NDS)-0833, 2021).", "The hyperfine field rests on the calculated magnetic order, leaves out its orbital and dipolar parts, which can be as large, and isn't given as a value. It has hardly been tested at this nucleus, and may be several times off.", "The isomer shift is against a source of ¹⁸⁹Ir, from the density at the nucleus by a straight line that is fitted to the measured shifts of 5 sites. So few sites, none of them in an alloy, make the known error itself unsure, and three of them are complex ions, which we calculated in salts of our own choice. We haven't compared this nucleus's calculated couplings with measured ones.", "Spin–orbit coupling is left out, which can move the gradients at and beside Ce and Os. In our tests it moved some heavy elements' by next to nothing, and Bi's in Bi₂Se₃ by over half.", "The gradients are those of the magnetic state, whose order, uneven filling of the orbitals or slight distortion can give a site a gradient or an asymmetry that the structure's symmetry forbids.", "The remaining notes are on the crystal's structure and ground state.", "r²SCAN leaves the 4f electron of trivalent Ce at the Fermi level, which can make an insulator a metal. A partly filled 4f shell has several states in r²SCAN, and a calculation can end in one that is up to 0.1 eV per atom above the lowest.", "In our tests on intermetallic compounds and pnictides of trivalent Ce, HSE06 closed so narrow a gap in about half, and widened it in most others. So the gap in r²SCAN can be too wide as well as too narrow, and the crystal may be a metal.", "r²SCAN can choose the wrong magnetic order, or give one to a crystal that really has none."], "caution": "The crystal's structure or ground state is in some doubt; see the notes after the results.", "values": {"sites": {"Os": {"isomer_shift_mm_per_s": -0.19, "quadrupole_coupling_mm_per_s": 12.7, "Vzz_1e21_V_per_m2": 17.8, "asymmetry": 0.7, "Vzz_axis": "at 39° to its shortest bond (to B)", "contact_hyperfine_field_T": null}}}, "structure": {"origin_choice": 2, "cell": {"a": 7.551, "c": 3.998}, "sites": [["Ce", "2a", 0.25, 0.25, 0.25], ["Os", "8g", 0.1056, 0.6418, 0.1397], ["B", "8g", 0.0313, 0.9131, 0.1392]], "relaxed_in": "r²SCAN", "starting_structure": "a calculated one from the Materials Project"}, "ground_state": {"method": "r²SCAN", "program": "dft", "energy_above_hull_meV_per_atom": 0, "magnetic_order": "antiferromagnetic"}, "notes_on_the_results": {"notes": ["At Os the calculation gives a contact hyperfine field of size 0.9 T.", "The remaining notes are on the crystal's structure and ground state.", "DFT often gives a metal weak moments that the real one lacks, so this one's may not be real."]}, "run_times": {"this_property": ["r²SCAN single point with electric field gradients (36 atoms, 256 k-points, spin-polarised): 3.3 min on 16 vCPUs (Intel Xeon).", "r²SCAN single point with electric field gradients on a coarser k-mesh as a check (36 atoms, 108 k-points, spin-polarised): 76 s on 16 vCPUs (Intel Xeon).", "Together these used 73 vCPU-minutes."]}}